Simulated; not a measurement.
{"formula": "Zr3Nb", "space_group": "Cmcm", "property": "electric field gradients and quadrupole couplings", "method": {"name": "r²SCAN", "program": "dft", "known_error": "In our tests on 74 crystals, 83 quadrupole couplings of various elements lay typically 10% from the measured ones, and within 25% four times in five, though small ones can be far off."}, "notes": ["The gradients are for atoms at rest. Vzz is the tensor's principal value of largest size. A coupling is the size of eQVzz/h, for the isotope's tabulated quadrupole moment Q (Stone, IAEA, INDC(NDS)-0833, 2021). A site's number counts its element's sites in the structure's order."], "caution": "Some of these results are doubtful; see the notes after them.", "values": {"sites": {"Zr1": {"Vzz_1e21_V_per_m2": -3.68, "asymmetry": 0.56, "isotope": "91Zr", "quadrupole_coupling_size_MHz": 15.7, "highest_NQR_line_MHz": 4.46}, "Zr2": {"Vzz_1e21_V_per_m2": -1.35, "asymmetry": 0.99, "isotope": "91Zr", "quadrupole_coupling_size_MHz": 5.74, "highest_NQR_line_MHz": 1.52}, "Nb": {"Vzz_1e21_V_per_m2": 1.58, "asymmetry": 0.07, "Vzz_axis": "along a", "isotope": "93Nb", "quadrupole_coupling_size_MHz": 12.2, "highest_NQR_line_MHz": 2.03}}}, "structure": {"cell": {"a": 7.955, "b": 9.373, "c": 4.718}, "sites": [["Zr", "4c", 0, 0.1151, 0.25], ["Zr", "8g", 0.2155, 0.3845, 0.25], ["Nb", "4c", 0, 0.6702, 0.25]], "relaxed_in": "r²SCAN", "starting_structure": "a calculated one from the Alexandria database"}, "ground_state": {"method": "r²SCAN", "program": "dft", "energy_above_hull_meV_per_atom": 85, "magnetic_order": "none"}, "notes_on_the_results": {"notes": ["By Löwdin's projections, Nb's d orbitals hold 4.53 electrons, and dxy + dx²−y² − (dxz + dyz)/2 − dz² is −0.06, with z along the axis of Vzz. These counts move charge from anions to cations, so they compare only between sites with like neighbours, and to about 0.03 electron. A positive imbalance makes Vzz more positive, but uneven p orbitals, which aren't counted, often outweigh it.", "At Zr1 and Zr2, a coarser mesh of k-points may change the gradient by up to a quarter, or by 0.04 × 10²¹ V/m² where it is small.", "Where the asymmetry is near 1, Vzz's sign and axis say little."]}, "run_times": {"this_property": ["r²SCAN single point with electric field gradients, 2 runs (8 atoms): 11 s (1,134 k-points) and 18 s (2,420 k-points) on 16 vCPUs (AMD EPYC).", "r²SCAN single point (8 atoms, 512 k-points): 30 s on 4 vCPUs (AMD EPYC).", "Together these used 9.7 vCPU-minutes."]}}